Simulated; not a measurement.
{"formula": "Y4CuZn2Al", "space_group": "R-3m", "property": "relaxed structure and formation energy", "method": {"name": "r²SCAN", "program": "dft", "known_error": "On alloys and other crystals with few anions or none in our tests, it missed measured formation enthalpies by 0.05 eV per atom and volumes by 1.5% on average. Its competing phases and elements may have used any of our builds. Put on one zero, their energies agreed within 0.13 meV per atom in nine of ten, but about one magnetic run in fifty ended in another state."}, "notes": ["A learned potential took the relaxation's first steps, and DFT finished it. No distortion of lower symmetry was looked for, except any that an order of spins or orbitals brings, so the crystal may be unstable against one.", "The hull is built from a list of measured and predicted phases of these elements, in the same method. Most of those were relaxed by a learned potential and then loosely by DFT, which in a few left the potential's cell as it was.", "In our tests the cohesive energies of 22 transition metals missed by 0.4 eV per atom on average, and a compound carries its elements' errors in proportion.", "The states at the Fermi level are averaged over about 0.1 eV.", "A label such as Y1 counts that element's sites, in the structure's order.", "The formation energy is relative to hcp Y (ferromagnetic in r²SCAN, unlike the real metal; the moments lower that metal by about 40 meV per Y atom), fcc Cu, hcp Zn and fcc Al.", "Our list of phases has no other structure of this formula, so none was compared."], "structure": {"cell": {"a": 5.029, "c": 24.578}, "sites": [["Y", "6c", 0, 0, 0.1208], ["Y", "6c", 0, 0, 0.3713], ["Cu", "3a", 0, 0, 0], ["Zn", "6c", 0, 0, 0.2464], ["Al", "3b", 0, 0, 0.5]], "relaxed_in": "r²SCAN", "before_relaxation": {"source": "a calculated one from the Alexandria database", "space_group": "R-3m", "cell": {"a": 5.045, "c": 24.738}, "sites": [["Y", "6c", 0, 0, 0.1221], ["Y", "6c", 0, 0, 0.3725], ["Cu", "3a", 0, 0, 0], ["Zn", "6c", 0, 0, 0.247], ["Al", "3b", 0, 0, 0.5]]}}, "values": {"formation_energy_eV_per_atom": -0.355, "energy_above_hull_meV_per_atom": 25, "cohesive_energy_eV_per_atom": 3.72, "band_gap_eV": 0.0, "states_at_fermi_level_per_eV_per_atom": 0.71, "unenhanced_sommerfeld_coefficient_mJ_per_K2_per_mol_of_atoms": 1.68, "density_g_per_cm3": 5.34, "volume_Å3_per_atom": 22.43, "magnetic_order": "none", "dimensions_of_bonding": 3, "is_polar": false, "nearest_neighbours_Å": {"Y–Cu": 2.97, "Y–Zn": 3.02, "Y–Al": 3.11}, "neighbours": {"Y1": "1 Cu at 2.97 Å, 4 Zn (3 at 3.02 and 1 at 3.09 Å), 3 Al at 3.11 Å and 6 Y (3 at 3.55 and 3 at 3.68 Å)", "Y2": "3 Cu at 3.05 Å, 4 Zn (1 at 3.07 and 3 at 3.14 Å), 1 Al at 3.16 Å and 6 Y (3 at 3.45 and 3 at 3.55 Å)", "Cu": "8 Y (2 at 2.97 and 6 at 3.05 Å) [cube]", "Zn": "8 Y at 3.02 to 3.14 Å", "Al": "8 Y (6 at 3.11 and 2 at 3.16 Å)"}, "shortest_distances_of_other_pairs_Å": {"Zn–Al": 3.5, "Cu–Zn": 3.61}, "lowest_mixture_of_other_formulas": [{"formula": "Y2Zn", "space_group": "Pnma", "share_of_atoms": 0.375, "formation_energy_eV_per_atom": -0.273, "structure_is_from": "OQMD"}, {"formula": "YCuAl", "space_group": "P-62m", "share_of_atoms": 0.375, "formation_energy_eV_per_atom": -0.483, "structure_is_from": "the Materials Project"}, {"formula": "YZn", "space_group": "Pm-3m", "share_of_atoms": 0.25, "formation_energy_eV_per_atom": -0.385, "structure_is_from": "the Materials Project"}], "energy_above_that_mixture_meV_per_atom": 25}, "notes_on_the_results": {"notes": ["No lower state came from starting with parallel or opposed spins."]}, "run_times": {"relaxation_and_ground_state": ["The learned potential PET-MAD, first guess at the structure, which DFT may not use (8 atoms): 13 s on 4 vCPUs (AMD EPYC).", "r²SCAN single point, 16 runs: from 5 s (8 atoms, 196 k-points, light settings) to 26 s (16 atoms, 98 k-points, spin-polarised, light settings) on 4 vCPUs (AMD EPYC), summing to 3.6 min.", "r²SCAN relaxation (8 atoms, 256 k-points, 5 steps): 9 s on 16 vCPUs (AMD EPYC).", "r²SCAN single point with band energies (8 atoms, 256 k-points, bands at 150 k-points): 8 s on 16 vCPUs (AMD EPYC).", "Together these used 20 vCPU-minutes."]}}